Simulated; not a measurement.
{"property": "capture of carriers at a defect's level", "host": "4H-SiC", "formula": "SiC", "space_group": "P6_3mc", "defect": "F on a site of C next to Ti on a site of Si", "symbol": "F_C–Ti_Si", "level": "(+1/0)", "lies_on": "the hexagonal site of Si and the quasi-cubic site of C", "method": "Every value is calculated by DFT, and not measured, in our plane-wave PAW DFT code. Each is under its method's name: the screened hybrid HSE06; DD-r²SCAN, which is r²SCAN with a share of 1/ε∞ = 0.151 of unscreened exact exchange; the middle-range hybrid HISS; or plain r²SCAN, whose gap is too narrow. The cell has 160 sites, on r²SCAN's lattice, with a shifted 2×2×2 k-mesh and smooth cutoffs centred on 510 eV (HSE06 and HISS) and 570 eV (DD-r²SCAN and r²SCAN). Each charge's start came from a search of many sites, shapes and spins in r²SCAN and HSE06, on an earlier build. HSE06 relaxed those starts. To find two states that a downhill path joins, one charge's structure is then given the other charge and relaxed. Each method relaxed both states at those spins, and followed each along the line through the minima, with closed shells kept unpolarised. Lower electronic states were searched for at both minima's structures, and not at the other points. The points take a looser SCF tolerance than the default, which moved a test's energy by under 0.2 meV. Where the carrier leaves its orbital on the defect, the difference of the two curves is extended as a straight line. Levels have Kumagai and Oba's correction (Phys. Rev. B 89, 195205), and count from that method's own band edges. The ions beyond the cell are added, as a second vibration that a point charge displaces, to the relaxation energies, Huang–Rhys factors, light, barriers and cross-sections. Cross-sections follow Alkauskas, Yan and Van de Walle (Phys. Rev. B 90, 075202), on each method's anharmonic curves. All take HSE06's electron–phonon coupling with the bands within 26 meV of the edge, uncorrected for the cell's charge, and a point charge's Sommerfeld factor at HSE06's harmonic mean mass. That analysis is by our own code. There is no spin–orbit coupling, dispersion term, vibrational entropy or narrowing of the gap by vibrations.", "lab_check": {"result": "This kind missed most of the marks that were set before it was compared with measurements. Only its levels passed. The figures are HSE06's, mostly for Si, Ge and GaN, and no gate oxide or silicon nitride was checked.", "levels": "Passed in HSE06 and DD-r²SCAN, and missed in the other two. 55 of 57 were found, and missed by 0.13 eV on average (10% of the gap), and by up to 0.67. DD-r²SCAN's missed by 0.13, HISS's by 0.18 and r²SCAN's by 0.28. Differences within a host missed by 0.14 eV, which is 90% of their mean size, though those over 0.2 eV had the right sign in 93% of pairs. The only three in oxides (Ga₂O₃ and ZnO) were all about 0.4 eV too shallow (34 to 71% of their depth). HSE06's gaps of GaN and AlN are 8% too narrow, and the other hybrids' 5 to 16% too wide. Oxides' gaps may be further off.", "relaxation_energies": "Missed. 20 were too large by 0.17 eV on average (53% of the measured mean), as an offset and not a factor, and the other hybrids' were larger still. In GaN about 0.07 eV of that comes from how the measured ones are defined. Changes within a host were good to 28%, and those over 0.1 eV had the right sign in 96% of pairs. Ten phonon energies were 37% too low, largely as they leave out the ions beyond the cell.", "light": "Missed. All 16 energies were too low, by 0.45 eV on average (17%; DD-r²SCAN's missed by 12% and HISS's by 11%) and by up to 1.3 in ZnO, though changes over 0.2 eV within a host all had the right sign. Ten widths in GaN were within 11% on average, but their order was unreliable.", "cross_sections": "Missed badly. 30 of 44 got a value. The 16 that release under three times their relaxation energy were off by a median factor of 10, and by up to 10⁵. The other 14 were off by a median factor of about 6,000, and by up to 10¹⁰ or more, nearly all too low, as were all 7 at attractive centres.", "barriers": "Missed. The cross-sections' own had a value for only 11, which missed by 0.02 eV on average, or as much as their size. Of the 16 classical barriers on the curves, 8 were under 0.1 eV, and the rest were 0.12 to 2.3 eV. So a high barrier or a small cross-section here doesn't show that the real capture is slow."}, "known_error": "A random sample, of 69 levels of 25 defects, was repeated in HSE06 in a cell about twice as large, at one k-point. In gaps over 2 eV the levels moved by 0.3% of the gap on average, the relaxation energies by 1.5% of their mean and the barriers by 5% of theirs. In narrower gaps those were 1.3%, 7% and 27%, the last mostly in a few cases. Cross-sections typically moved under twofold, but at worst by over 10⁵ (in Ge). By the later, fuller set of those repeats, about one in nine distances between the minima, and one in seven Huang–Rhys factors, moved by 10% or more. Searching 26 crossings in all coordinates changed their barriers by about 20% of their mean, and lowered 5 by over 0.1 eV. In a small cell, VASP's HSE06 repeated 172 sums of the two relaxation energies to 0.3% of their mean in the wider gaps, and to 0.5% in the narrower. In one more it ended in another electronic state, and was 55% higher. A barrier that rests on an extended curve is rough. Searching 61 defects again, with three times the random moves, found a lower state at 7 of their 183 stable charges (4%).", "definitions": "Q is the mass-weighted distance along the straight line from the higher charge's minimum (x = 0) to the lower's (x = 1). A charge's relaxation energy is its energy at the other's structure above its own minimum. Its phonon energy is from the cell's curvature along Q about that minimum, and its Huang–Rhys factor counts the phonons in its relaxation. A barrier on the curves is the least classical energy at which the two states meet, with the carrier at its band's edge. Tunnelling or a crossing off the line can make a real activation energy far lower, and a repulsive centre's field adds to it. Marcus's is (released − λ)²/4λ, for the mean relaxation energy λ, where the two are within twofold. A capture is inverted if it releases more than the final charge's relaxation energy. Light's energies are vertical ones, between the level and that band's edge. They're given where they lie in the gap and both charges keep the carrier on the defect, and don't show that it glows. A width is at half height, for a Gaussian. It takes one vibration along the line for all those in the cell, and so is narrower than they would give wherever soft and stiff ones both take part. A cross-section is for direct capture by many phonons alone, into one final structure, and is the coefficient over √(3kT/m), with the density-of-states mass. It leaves out capture through excited or hydrogen-like states, other vibrations, Auger capture and light, so a real one can be far larger. The carrier is taken to be in its band, though many oxides trap holes by themselves. A host's atom between the sites, with an empty site beside it, has sometimes just swung aside by about 1 Å, with its bonds whole. A small v is a vacancy.", "notes_with_values_in_HSE06_unless_they_name_another_method": ["Some of these results are doubtful; see the notes after them."], "band_gap_eV": {"HSE06": 3.14, "DD-r²SCAN": 3.5, "HISS": 3.68, "r²SCAN": 2.61}, "level_above_valence_band_eV": {"HSE06": 1.89, "DD-r²SCAN": 1.99, "HISS": 2.03, "r²SCAN": 1.54}, "distance_between_the_minima_u½Å": {"HSE06": 1.44, "DD-r²SCAN": 1.47, "HISS": 1.01, "r²SCAN": 1.45}, "longest_move_of_an_atom_Å": {"HSE06": 0.13, "DD-r²SCAN": 0.13, "HISS": 0.1, "r²SCAN": 0.13}, "part_of_each_relaxation_energy_from_ions_beyond_the_cell_eV": 0.09, "states": [{"charge": 1, "net_spin_μB": 0, "structure_in_HSE06": "One F lies 0.84 Å from a 4-fold site of C, with 1 Si at 1.65 Å and 1 Ti at 1.94 Å. One Ti lies on a 4-fold site of Si, with 1 F at 1.94 Å and 3 C at 1.99 Å. Those two atoms are 1.94 Å apart.", "relaxation_energy_eV": {"HSE06": 0.46, "DD-r²SCAN": 0.47, "HISS": 0.44, "r²SCAN": 0.44}, "phonon_energy_meV": {"HSE06": 39, "DD-r²SCAN": 38, "HISS": 55, "r²SCAN": 37}, "Huang_Rhys_factor": {"HSE06": 10.0, "DD-r²SCAN": 11.0, "HISS": 7.2, "r²SCAN": 10.0}}, {"charge": 0, "net_spin_μB": 1, "structure_in_HSE06": "One F lies 0.84 Å from a 4-fold site of C, with 1 Si at 1.61 Å and 1 Ti at 2.03 Å. One Ti lies on a 4-fold site of Si, with 3 C at 1.98 to 2.08 Å and 1 F at 2.03 Å. Those two atoms are 2.03 Å apart.", "relaxation_energy_eV": {"HSE06": 0.45, "DD-r²SCAN": 0.47, "HISS": 0.47, "r²SCAN": 0.43}, "phonon_energy_meV": {"HSE06": 39, "DD-r²SCAN": 39, "HISS": 55, "r²SCAN": 38}, "Huang_Rhys_factor": {"HSE06": 10.0, "DD-r²SCAN": 10.0, "HISS": 7.7, "r²SCAN": 9.8}}], "electron_capture": {"reaction": "F_C–Ti_Si(+1) + e⁻ → F_C–Ti_Si(0)", "centre": "attractive", "energy_released_eV": {"HSE06": 1.25, "DD-r²SCAN": 1.51, "HISS": 1.65, "r²SCAN": 1.07}, "barrier_rests_on_an_extended_curve_in": "HSE06, DD-r²SCAN, HISS and r²SCAN", "Marcus's_barrier_eV": {"HSE06": 0.35, "DD-r²SCAN": 0.58, "HISS": 0.79, "r²SCAN": 0.23}, "emitted_light_eV": {"HSE06": 0.8, "DD-r²SCAN": 1.04, "HISS": 1.18, "r²SCAN": 0.63}, "its_width_at_0_K_eV": {"HSE06": 0.37, "DD-r²SCAN": 0.37, "HISS": 0.43, "r²SCAN": 0.35}, "absorbed_light_that_frees_the_carrier_eV": {"HSE06": 1.71, "DD-r²SCAN": 1.98, "HISS": 2.09, "r²SCAN": 1.51}, "doubts_on_the_cross_section": "An attractive centre often captures much faster through its hydrogen-like states.", "direct_multiphonon_cross_section_at_300_K_cm²": {"HSE06": 3.9e-17, "DD-r²SCAN": 1e-18, "HISS": 2.5e-19, "r²SCAN": 3.1e-16}, "its_range_among_the_hybrids_in_decades": 2.2, "in_HSE06": {"coupling_eV_per_u½Å": 0.026, "coupling_taken_at": "F_C–Ti_Si(0)", "Sommerfeld_factor_at_300_K": 9.5, "coefficient_at_300_K_cm³_per_s": 7.7e-10, "cross_section_cm²": {"150 K": 3.2e-17, "450 K": 6.8e-17}, "its_activation_energy_near_300_K_eV": 0.03}}, "hole_capture": {"reaction": "F_C–Ti_Si(0) + h⁺ → F_C–Ti_Si(+1)", "centre": "neutral", "energy_released_eV": {"HSE06": 1.89, "DD-r²SCAN": 1.99, "HISS": 2.03, "r²SCAN": 1.54}, "Marcus's_barrier_eV": {"HSE06": 1.14, "DD-r²SCAN": 1.23, "HISS": 1.36, "r²SCAN": 0.69}, "emitted_light_eV": {"HSE06": 1.43, "DD-r²SCAN": 1.52, "HISS": 1.59, "r²SCAN": 1.1}, "its_width_at_0_K_eV": {"HSE06": 0.37, "DD-r²SCAN": 0.38, "HISS": 0.4, "r²SCAN": 0.36}, "absorbed_light_that_frees_the_carrier_eV": {"HSE06": 2.34, "DD-r²SCAN": 2.46, "HISS": 2.5, "r²SCAN": 1.97}, "doubts_on_the_cross_section": "In HSE06 the capture releases over three times its relaxation energy, where one vibration gives far too little, and other routes usually take over.", "direct_multiphonon_cross_section_at_300_K_cm²": {"HSE06": 4.3e-23, "DD-r²SCAN": 9.9e-24, "HISS": 1.9e-24, "r²SCAN": 1.4e-20}, "its_range_among_the_hybrids_in_decades": 1.4, "in_HSE06": {"coupling_eV_per_u½Å": 0.012, "coupling_taken_at": "F_C–Ti_Si(+1)", "Sommerfeld_factor_at_300_K": 1.0, "coefficient_at_300_K_cm³_per_s": 4e-16, "cross_section_cm²": {"150 K": 1.3e-23, "450 K": 2.2e-22}, "its_activation_energy_near_300_K_eV": 0.08}}, "agreement_between_methods": {"the_level_lies": {"in the gap's upper half": "HSE06, DD-r²SCAN, HISS and r²SCAN"}, "the_lower_barrier_on_the_curves_is": {"the electron's": "HSE06, DD-r²SCAN, HISS and r²SCAN"}, "the_electron's_capture_is": {"inverted": "HSE06, DD-r²SCAN, HISS and r²SCAN"}, "the_hole's_capture_is": {"inverted": "HSE06, DD-r²SCAN, HISS and r²SCAN"}, "range_of_λ_among_the_hybrids_as_percent_of_its_mean": 3}, "atoms_in_HSE06": {"orbital_that_takes_the_carrier": "By Löwdin's projections at x = 0.5 and one k-point, which can make like atoms differ, it has 53% on Ti1 (mostly d), 8% on Si3 (mostly p) and 8% on Si2 (mostly p), and 4% on the half of the atoms that is furthest from the defect.", "bonds_and_near_distances_that_change_most_Å_from_+1_to_0": ["F1–Ti1 1.939 → 2.029", "C2–Ti1 1.993 → 2.077", "C3–Ti1 1.993 → 2.077", "Si1–F1 1.653 → 1.615", "C5–Si2 1.871 → 1.907", "Si3–C4 1.870 → 1.906"], "columns": "atom | place at x = 0, in Å from the defect's middle | move to x = 1, in Å | moments at x = 0 and 1, in μB | Bader charges likewise", "nearest_atoms": ["F1 | 0.58 -0.33 -0.70 | 0.09 -0.05 -0.04 | 0.00 0.05 | -0.93 -0.95", "Ti1 | -0.58 0.33 0.70 | 0.09 -0.04 0.08 | 0.00 0.54 | 1.90 1.77", "Si1 | 0.82 -0.47 -2.33 | 0.01 0.00 -0.01 | 0.00 0.00 | 2.99 3.00", "C1 | -0.65 0.37 2.69 | 0.01 0.00 0.07 | 0.00 0.00 | -2.60 -2.65", "C2 | -2.26 -0.52 0.04 | 0.02 -0.03 -0.01 | 0.00 0.01 | -2.56 -2.67", "C3 | -0.68 2.21 0.04 | 0.03 0.01 -0.01 | 0.00 0.01 | -2.56 -2.67", "Si2 | 2.46 0.31 0.86 | -0.08 0.05 0.00 | 0.00 0.08 | 2.16 2.06", "Si3 | 0.96 -2.28 0.86 | -0.08 0.04 0.00 | 0.00 0.08 | 2.15 2.06", "C4 | 2.42 -3.15 0.08 | -0.04 0.03 0.01 | 0.00 0.00 | -2.84 -2.83", "C5 | 3.94 -0.53 0.08 | -0.05 0.02 0.01 | 0.00 0.00 | -2.84 -2.83"]}, "curves_in_HSE06": {"columns": "x | Q in u½Å | the cell's energy in eV above its own minimum, of F_C–Ti_Si(+1) | of F_C–Ti_Si(0). Brackets mark a point that the curve leaves out, as one charge's electrons are changing their state there or before it, and a dash one that wasn't obtained.", "points": ["-2.57 | -3.69 | 2.618 | –", "-1.91 | -2.75 | 1.413 | –", "-1.27 | -1.83 | 0.607 | –", "-0.62 | -0.89 | 0.141 | (0.763)", "0.00 | 0.00 | 0.000 | 0.362", "0.25 | 0.36 | 0.023 | 0.205", "0.50 | 0.72 | 0.092 | 0.092", "0.75 | 1.08 | 0.208 | 0.023", "1.00 | 1.44 | 0.369 | 0.000", "1.62 | 2.33 | 0.971 | 0.145", "2.25 | 3.24 | 1.889 | 0.610", "2.88 | 4.14 | 3.099 | 1.410", "3.52 | 5.07 | 4.646 | 2.608"]}, "host_crystal": {"primitive_cell_Å": ["3.0779 0.0000 0.0000", "-1.5390 2.6655 0.0000", "0.0000 0.0000 10.0772"], "supercell_matrix": [[0, 4, 0], [2, -1, -1], [-5, -2, 0]], "nearest_image_Å": 12.3, "means_over_directions_in_r²SCAN": {"optical_permittivity": 6.64, "static_permittivity": 10.0, "mean_longitudinal_optical_phonon_meV": 121}, "masses_of_one_band_and_valley_in_HSE06": {"electron": {"density_of_states": 0.35, "harmonic_mean": 0.34}, "hole": {"density_of_states": 1.6, "harmonic_mean": 0.68}}}, "notes_on_the_results": {"notes_with_values_in_HSE06_unless_they_name_another_method": ["This F_C–Ti_Si(+1) lies 0.06 eV above the lowest that was found at that charge, which lies on the hexagonal site of C and the quasi-cubic site of Si. The level between the two charges' lowest states, which needs a change of site, is at 1.96 eV from the valence band's edge."]}, "run_times": ["HSE06 relaxation and search for lower electronic states in our DFT code, 4 runs (160 atoms): 32 to 51 s each on one H100.", "HSE06 in our DFT code: both charges' relaxations, the points of both curves, and the searches for lower electronic states (160 atoms): 260 s on one H100.", "HSE06 relaxation of the perfect supercell, and band edges in the primitive cell, in our DFT code (160 atoms): 17 s on one H200.", "HSE06 electron–phonon couplings with the band edges in our DFT code (160 atoms): 157 s on one H100.", "DD-r²SCAN in our DFT code: both charges' relaxations, the points of both curves, and the searches for lower electronic states (160 atoms): 314 s on one H100.", "DD-r²SCAN relaxation of the perfect supercell, and band edges in the primitive cell, in our DFT code (160 atoms): 17 s on one H200.", "HISS in our DFT code: both charges' relaxations, the points of both curves, and the searches for lower electronic states (160 atoms): 411 s on one H100.", "HISS relaxation of the perfect supercell, and band edges in the primitive cell, in our DFT code (160 atoms): 24 s on one H200.", "r²SCAN in our DFT code: both charges' relaxations, the points of both curves, and the searches for lower electronic states (160 atoms): 1,749 s on 32 vCPUs (AMD EPYC 9755).", "r²SCAN relaxation of the perfect supercell, and band edges in the primitive cell, in our DFT code (160 atoms): 28 s on 32 vCPUs (AMD EPYC)."]}